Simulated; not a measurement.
{"formula": "C16H10Se4", "space_group": "P2_1/c", "property": "electric field gradients and quadrupole couplings", "method": {"name": "r²SCAN+rVV10", "program": "dft", "known_error": "In our tests on 74 crystals, 83 quadrupole couplings of various elements lay typically 10% from the measured ones, and within 25% four times in five, though small ones can be far off."}, "notes": ["The gradients are for atoms at rest. Vzz is the tensor's principal value of largest size. A coupling is the size of eQVzz/h, for the isotope's tabulated quadrupole moment Q (Stone, IAEA, INDC(NDS)-0833, 2021). A site's number counts its element's sites in the structure's order.", "Our tests had no ²H. Where water or a CH₃, NH₃ or NH₄ group turns, a measured coupling is an average, and can be far smaller."], "caution": "Some of these results are doubtful; see the notes after them.", "structure": {"cell": {"a": 9.599, "b": 12.983, "c": 5.731, "beta": 92.1}, "sites": [["C", "4e", 0.0242, 0.1193, 0.4322], ["C", "4e", 0.0818, 0.1589, 0.6393], ["C", "4e", 0.1081, 0.0695, 0.2763], ["C", "4e", 0.2241, 0.1492, 0.6895], ["C", "4e", 0.251, 0.0571, 0.3265], ["C", "4e", 0.3083, 0.098, 0.5351], ["C", "4e", 0.3373, 0.4994, 0.6646], ["C", "4e", 0.4617, 0.0294, 0.0819], ["H", "4e", 0.0166, 0.1974, 0.7623], ["H", "4e", 0.0636, 0.04, 0.1132], ["H", "4e", 0.0868, 0.6263, 0.1085], ["H", "4e", 0.2692, 0.1806, 0.8505], ["H", "4e", 0.4182, 0.0873, 0.5794], ["Se", "4e", 0.2646, 0.6304, 0.5684], ["Se", "4e", 0.45, 0.6562, 0.3149]], "relaxed_in": "r²SCAN+rVV10", "starting_structure": "a measured one from the Crystallography Open Database"}, "values": {"sites": {"C1": {"Vzz_1e21_V_per_m2": 3.04, "asymmetry": 0.13}, "C2": {"Vzz_1e21_V_per_m2": 3.07, "asymmetry": 0.09}, "C3": {"Vzz_1e21_V_per_m2": 2.71, "asymmetry": 0.23}, "C4": {"Vzz_1e21_V_per_m2": 3.2, "asymmetry": 0.06}, "C5": {"Vzz_1e21_V_per_m2": 2.26, "asymmetry": 0.73}, "C6": {"Vzz_1e21_V_per_m2": 2.84, "asymmetry": 0.15}, "C7": {"Vzz_1e21_V_per_m2": 2.04, "asymmetry": 0.88}, "C8": {"Vzz_1e21_V_per_m2": -1.95, "asymmetry": 0.72}, "H1": {"Vzz_1e21_V_per_m2": 2.91, "asymmetry": 0.06, "Vzz_axis": "towards a neighbouring C", "isotope": "2H", "quadrupole_coupling_size_MHz": 0.201, "highest_NQR_line_MHz": 0.154}, "H2": {"Vzz_1e21_V_per_m2": 2.92, "asymmetry": 0.07, "Vzz_axis": "towards a neighbouring C", "isotope": "2H", "quadrupole_coupling_size_MHz": 0.202, "highest_NQR_line_MHz": 0.155}, "H3": {"Vzz_1e21_V_per_m2": 2.84, "asymmetry": 0.05, "Vzz_axis": "towards a neighbouring C", "isotope": "2H", "quadrupole_coupling_size_MHz": 0.196, "highest_NQR_line_MHz": 0.15}, "H4": {"Vzz_1e21_V_per_m2": 2.85, "asymmetry": 0.05, "Vzz_axis": "towards a neighbouring C", "isotope": "2H", "quadrupole_coupling_size_MHz": 0.197, "highest_NQR_line_MHz": 0.15}, "H5": {"Vzz_1e21_V_per_m2": 2.83, "asymmetry": 0.07, "Vzz_axis": "towards a neighbouring C", "isotope": "2H", "quadrupole_coupling_size_MHz": 0.196, "highest_NQR_line_MHz": 0.15}, "Se1": {"Vzz_1e21_V_per_m2": -58.8, "asymmetry": 0.59}, "Se2": {"Vzz_1e21_V_per_m2": -63.6, "asymmetry": 0.49}}}, "ground_state": {"method": "r²SCAN+rVV10", "program": "dft", "energy_above_hull_meV_per_atom": 230, "magnetic_order": "none"}, "notes_on_the_results": {"notes": ["Where the asymmetry is near 1, Vzz's sign and axis say little.", "The remaining notes are on the crystal's structure and ground state.", "Its volume ends 6% smaller than in the measured structure from which it began. The calculation leaves out thermal and zero-point expansion.", "In our tests on crystals of molecules, so narrow a gap in r²SCAN+rVV10 was typically 25 to 40% narrower than HSE06's, which may itself be too narrow."]}, "run_times": {"this_property": ["r²SCAN+rVV10 single point with electric field gradients (60 atoms, 60 k-points): 18 s on 16 vCPUs (AMD EPYC)."]}}